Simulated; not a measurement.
{"formula": "Sr2YPd4Sb3", "space_group": "P-4m2", "property": "relaxed structure and formation energy", "method": {"name": "r²SCAN", "program": "dft", "known_error": "On compounds other than oxides and halides in our tests, it missed measured formation enthalpies by 0.06 eV per atom and volumes by 1.6% on average. Its competing phases and elements may have used any of our builds. Put on one zero, their energies agreed within 0.13 meV per atom in nine of ten, but about one magnetic run in fifty ended in another state."}, "notes": ["A learned potential took the relaxation's first steps, and DFT finished it. No distortion of lower symmetry was looked for, except any that an order of spins or orbitals brings, so the crystal may be unstable against one.", "The values with spin–orbit coupling rest on a further run, with no atom moved. All the others leave it out.", "The hull is built from a list of measured and predicted phases of these elements, in the same method. Most of those were relaxed by a learned potential and then loosely by DFT, which in a few left the potential's cell as it was.", "In our tests the cohesive energies of 22 transition metals missed by 0.4 eV per atom on average, and a compound carries its elements' errors in proportion.", "The states at the Fermi level are averaged over about 0.1 eV.", "A label such as Pd1 counts that element's sites, in the structure's order.", "Our list of phases has no other structure of this formula, so none was compared."], "structure": {"cell": {"a": 4.565, "c": 11.488}, "sites": [["Sr", "2g", 0, 0.5, 0.2768], ["Y", "1a", 0, 0, 0], ["Pd", "1c", 0.5, 0.5, 0.5], ["Pd", "1d", 0, 0, 0.5], ["Pd", "2g", 0, 0.5, 0.8553], ["Sb", "1b", 0.5, 0.5, 0], ["Sb", "2g", 0, 0.5, 0.6255]], "relaxed_in": "r²SCAN", "before_relaxation": {"source": "a calculated one from the Alexandria database", "space_group": "P-4m2", "cell": {"a": 4.595, "c": 11.542}, "sites": [["Sr", "2g", 0, 0.5, 0.2762], ["Y", "1a", 0, 0, 0], ["Pd", "1c", 0.5, 0.5, 0.5], ["Pd", "1d", 0, 0, 0.5], ["Pd", "2g", 0, 0.5, 0.8553], ["Sb", "1b", 0.5, 0.5, 0], ["Sb", "2g", 0, 0.5, 0.6259]]}}, "values": {"formation_energy_eV_per_atom": -0.926, "energy_above_hull_meV_per_atom": 92, "cohesive_energy_eV_per_atom": 4.1, "band_gap_eV": 0.0, "states_at_fermi_level_per_eV_per_atom": 0.57, "unenhanced_sommerfeld_coefficient_mJ_per_K2_per_mol_of_atoms": 1.34, "density_g_per_cm3": 7.32, "volume_Å3_per_atom": 23.94, "magnetic_order": "none", "formation_energy_with_spin_orbit_eV_per_atom": -0.921, "band_gap_with_spin_orbit_eV": 0.0, "states_at_fermi_level_with_spin_orbit_per_eV_per_atom": 0.57, "dimensions_of_bonding": 3, "is_polar": false, "nearest_neighbours_Å": {"Pd–Sb": 2.64, "Y–Pd": 2.82, "Sr–Sb": 3.42}, "neighbours": {"Sr": "7 Sb (4 at 3.42, 2 at 3.91 and 1 at 4.01 Å), 8 Pd (4 at 3.43 and 4 at 3.57 Å) and 2 Y at 3.91 Å", "Y": "4 Pd at 2.82 Å, 4 Sb at 3.23 Å and 4 Sr at 3.91 Å [distorted cuboctahedron]", "Pd1 and Pd2": "4 Sb at 2.70 Å, 4 Pd at 3.23 Å and 4 Sr at 3.43 Å", "Pd3": "3 Sb (1 at 2.64 and 2 at 2.82 Å), 2 Y at 2.82 Å and 4 Sr at 3.57 Å", "Sb1": "4 Pd at 2.82 Å, 4 Y at 3.23 Å and 4 Sr at 3.91 Å [distorted cuboctahedron]", "Sb2": "5 Pd (1 at 2.64 and 4 at 2.70 Å) and 4 Sr at 3.42 Å [1 more Sr at 4.01 Å]"}, "lowest_mixture_of_other_formulas": [{"formula": "SrPd2Sb", "space_group": "Pna2_1", "share_of_atoms": 0.4, "formation_energy_eV_per_atom": -0.852, "structure_is_by_analogy": true}, {"formula": "SrPdSb", "space_group": "P-6m2", "share_of_atoms": 0.3, "formation_energy_eV_per_atom": -1.013, "structure_is_by_analogy": true}, {"formula": "YPdSb", "space_group": "F-43m", "share_of_atoms": 0.3, "formation_energy_eV_per_atom": -1.244, "structure_is_from": "the Materials Project"}], "energy_above_that_mixture_meV_per_atom": 92}, "notes_on_the_results": {"notes": ["The formation energy is relative to fcc Sr (ferromagnetic in r²SCAN, unlike the real metal; the moments lower that metal by about 8 meV per Sr atom), hcp Y (ferromagnetic in r²SCAN, unlike the real metal; the moments lower that metal by about 40 meV per Y atom), fcc Pd (ferromagnetic in r²SCAN, unlike the real metal; the moments lower that metal by about 10 meV per Pd atom) and rhombohedral Sb.", "No lower state came from starting with parallel or opposed spins."]}, "run_times": {"relaxation_and_ground_state": ["The learned potential PET-MAD, first guess at the structure, which DFT may not use (10 atoms): 18 s on 4 vCPUs (AMD EPYC).", "r²SCAN single point, 8 runs: from 11 s (10 atoms, 128 k-points, light settings) to 63 s (20 atoms, 64 k-points, spin-polarised, light settings) on 4 vCPUs (Intel Xeon), summing to 3.7 min.", "r²SCAN single point, 2 runs (20 atoms, 64 k-points, spin-polarised, light settings): 14 to 21 s each on 16 vCPUs (AMD EPYC).", "r²SCAN relaxation (10 atoms, 192 k-points, 5 steps): 15 s on 16 vCPUs (AMD EPYC).", "r²SCAN single point with band energies (10 atoms, 196 k-points, bands at 93 k-points): 10 s on 16 vCPUs (AMD EPYC).", "r²SCAN single point with density of states (10 atoms, 147 k-points, 1,176-point k-mesh for the density of states): 11 s on 16 vCPUs (AMD EPYC).", "r²SCAN+SOC single point with density of states (10 atoms, 147 k-points, 1,176-point k-mesh for the density of states): 31 s on 16 vCPUs (AMD EPYC).", "Together these used 43 vCPU-minutes."]}}